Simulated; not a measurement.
{"formula": "Ca3InAs3", "space_group": "Pnma", "property": "orbital make-up of the electronic states", "method": {"name": "r²SCAN+rVV10, with Löwdin's projections of the states", "program": "our DFT code", "known_error": "In our tests on 61 crystals, our DFT code and VASP agreed within 0.05 eV on a centre and 1 point on a share nine times in ten, but another choice of orbitals often changes a share by 10 to 60% of itself, and typically moves a centre by 0.1 eV, or by 0.3 for an early metal's d and 0.7 for a metal's p."}, "notes": ["Our DFT code projects the states on free atoms' orbitals, made orthogonal by Löwdin's method, and our own script averages over energy, so counts and shares are approximate.", "A shell's centre is the mean energy of the middle 80% of its filled states, over all its element's atoms, and its marks are the means around their 10% and 90% points. Its count includes its share of the bonds, so a formally empty shell has one too.", "Energies are from the valence-band top, and states are counted down to −17 eV. A shell may have gaps between its marks, so its centre is a mean and needn't be a level. Weight in a distant band can pull a mark far out, and the centre too.", "The shares of the highest filled and the lowest empty state are means over any states that are degenerate with them. Those within 0.3 eV can differ, since a flatter band nearby can outweigh that state.", "The rest of the states lies in shells that aren't named, such as most elements' outer s, or in no orbital, as between the atoms. Most metals' empty p shells aren't projected on, so their neighbours' counts and shares take in part of that weight.", "The empty d shell of Ca is projected on for the shares, and not for the counts.", "The d shell of Ca is wide enough to take in part of the neighbours' states, so its weight in the filled states can be too high.", "These states are calculated without spin–orbit coupling, which would split In 5p."], "caution": "The crystal's structure or ground state is in some doubt; see the notes after the results.", "structure": {"cell": {"a": 12.276, "b": 4.255, "c": 13.707}, "sites": [["Ca", "4c", 0.0619, 0.25, 0.1053], ["Ca", "4c", 0.2694, 0.25, 0.2871], ["Ca", "4c", 0.3448, 0.25, 0.0037], ["In", "4c", 0.0548, 0.25, 0.6999], ["As", "4c", 0.0506, 0.25, 0.3666], ["As", "4c", 0.108, 0.25, 0.8897], ["As", "4c", 0.2581, 0.25, 0.6261]], "relaxed_in": "r²SCAN+rVV10", "starting_structure": "a calculated one from the Alexandria database"}, "values": {"filled_shells": {"In 5s": {"electrons_per_atom": 1.1, "centre_eV": -6.51, "lower_mark_eV": -11.1, "upper_mark_eV": -4.6}, "In 5p": {"electrons_per_atom": 2.0, "centre_eV": null, "lower_mark_eV": null, "upper_mark_eV": -1.8}, "As 4s": {"electrons_per_atom": 1.7, "centre_eV": -10.15, "lower_mark_eV": -11.1, "upper_mark_eV": -7.2}, "As 4p": {"electrons_per_atom": 4.5, "centre_eV": -1.88, "lower_mark_eV": -4.0, "upper_mark_eV": -0.7}}, "shares_within_0.3_eV_of_the_valence_band_top_percent": {"As 4p": 85, "Ca 3d": 12, "In 5p": 1, "the rest": 2}, "shares_within_0.3_eV_of_the_conduction_band_bottom_percent": {"Ca 3d": 32, "In 5s": 20, "As 4p": 16, "In 5p": 11, "As 4s": 8, "the rest": 13}, "shares_of_the_highest_filled_state_percent": {"As 4p": 90, "Ca 3d": 7, "the rest": 2}, "shares_of_the_lowest_empty_state_percent": {"Ca 3d": 45, "In 5p": 15, "In 5s": 12, "As 4p": 10, "As 4s": 6, "the rest": 11}}, "ground_state": {"method": "r²SCAN+rVV10", "program": "our DFT code", "energy_above_hull_meV_per_atom": 0, "magnetic_order": "none"}, "notes_on_the_results": {"notes": ["Part of In 5p lies far down, among the s bands, which pull its lower mark down to −10.4 eV, and can pull its centre too, which comes out at −4.62 eV, so neither is given as a value.", "The remaining notes are on the crystal's structure and ground state.", "At its size, the gap in r²SCAN+rVV10 is typically 20 to 40% too narrow, by our tests, and can be under half the real one."]}, "run_times": {"this_property": ["Our DFT code, r²SCAN+rVV10 single point with density of states, 2 runs (28 atoms, 54 k-points, 260-point k-mesh for the density of states): 97 s to 1.8 min each on 16 vCPUs (AMD EPYC).", "Of these, the runs added for the analysis of the shells (methods run: r²SCAN+rVV10) used 26 vCPU-minutes.", "Of these, the runs added for the analysis of the band edges (methods run: r²SCAN+rVV10) used 29 vCPU-minutes.", "A calculation may also rest on runs that weren't added for it."]}}